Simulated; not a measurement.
{"formula": "Nb2SbO6", "space_group": "C2/c", "property": "orbital make-up of the electronic states", "method": {"name": "r²SCAN, with Löwdin's projections of the states", "program": "our DFT code", "known_error": "In our tests on 61 crystals, our DFT code and VASP agreed within 0.05 eV on a centre and 1 point on a share nine times in ten, but another choice of orbitals often changes a share by 10 to 60% of itself, and typically moves a centre by 0.1 eV, or by 0.3 for an early metal's d and 0.7 for a metal's p."}, "notes": ["Our DFT code projects the states on free atoms' orbitals, made orthogonal by Löwdin's method, and our own script averages over energy, so counts and shares are approximate.", "A shell's centre is the mean energy of the middle 80% of its filled states, over all its element's atoms, and its marks are the means around their 10% and 90% points. Its count includes its share of the bonds, so a formally empty shell has one too.", "What a shell has below the lowest energy that is counted, as in the 2s bands of N, O and F, is left out, so its count can be short.", "Energies are from the Fermi level, and states are counted down to −12 eV, or −17 for Sb 5s. A shell may have gaps between its marks, so its centre is a mean and needn't be a level. Weight in a distant band can pull a mark far out, and the centre too.", "Densities of states are of both spins, and are converged to about 5%, except beside narrow peaks and in dips. Those at the Fermi level are averaged over about 0.1 eV, so beside a steep edge they take in its tail.", "The rest of the states lies in shells that aren't named, such as most elements' outer s, or in no orbital, as between the atoms. Most metals' empty p shells aren't projected on, so their neighbours' counts and shares take in part of that weight.", "These states are calculated without spin–orbit coupling, which would split Sb 5p.", "The remaining notes are on the crystal's structure and ground state.", "Without a U, r²SCAN can turn an insulating oxide or halide with moments into a metal.", "r²SCAN can give a metal moments that are too large, or that the real one lacks, and can choose the wrong order."], "caution": "The crystal's structure or ground state is in some doubt; see the notes after the results.", "values": {"filled_shells": {"Nb 4d": {"electrons_per_atom": 2.6, "centre_eV": -6.14, "lower_mark_eV": -8.3, "upper_mark_eV": -0.7}, "Sb 5s": {"electrons_per_atom": 1.6, "centre_eV": -8.73, "lower_mark_eV": -11.9, "upper_mark_eV": -3.4}, "Sb 5p": {"electrons_per_atom": 1.5, "centre_eV": -6.32, "lower_mark_eV": -8.5, "upper_mark_eV": -3.3}, "O 2p": {"electrons_per_atom": 4.9, "centre_eV": -5.83, "lower_mark_eV": -8.2, "upper_mark_eV": -4.1}}, "states_at_the_fermi_level_per_eV_per_atom": 0.13, "mean_states_per_eV_per_atom_in_ranges_from_the_fermi_level": {"−1.5 to 0 eV": 0.074, "−0.3 to 0 eV": 0.2, "0 to 0.3 eV": 0.19, "0 to 1.5 eV": 0.51}, "shares_at_the_fermi_level_percent": {"Nb 4d": 80, "O 2p": 13, "Sb 5p": 4, "the rest": 3}, "states_at_the_fermi_level_per_eV_per_atom_of_its_element": {"Nb 4d": 0.49, "Sb 5s": 0.002, "Sb 5p": 0.048, "O 2p": 0.026}}, "structure": {"cell": {"a": 16.936, "b": 4.969, "c": 5.531, "beta": 90.8}, "sites": [["Nb", "8f", 0.1731, 0.2443, 0.175], ["Sb", "4e", 0, 0.6957, 0.25], ["O", "8f", 0.067, 0.4199, 0.0819], ["O", "8f", 0.139, 0.0487, 0.437], ["O", "8f", 0.2194, 0.4325, 0.8479]], "relaxed_in": "r²SCAN", "starting_structure": "a calculated one from the Materials Project"}, "ground_state": {"method": "r²SCAN", "program": "our DFT code", "energy_above_hull_meV_per_atom": 71, "magnetic_order": "ferromagnetic", "kind_of_order_is_decided_in_this_method": false}, "notes_on_the_results": {"notes": ["Within 1.5 eV of the Fermi level the density of states, per eV and atom and averaged over about 0.1 eV, is highest (0.74) at +1.25 eV. Unaveraged, it is under 0.002, as in a gap or a very light band, from about −2.97 to −0.57 eV.", "The remaining notes are on the crystal's structure and ground state.", "The magnetic order is undecided, since the lowest states are too close to rank with confidence."]}, "run_times": {"this_property": ["Our DFT code, r²SCAN single point with density of states (18 atoms, 448 k-points, 2,352-point k-mesh for the density of states, spin-polarised): 3.6 min on 16 vCPUs (AMD EPYC)."]}}